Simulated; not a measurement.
{"formula": "TlMnPuBr6", "space_group": "P-31c", "property": "altermagnetism and spin splitting", "method": {"name": "r²SCAN+U (U = 1.7 eV on Mn and 1 eV on Pu)", "program": "dft", "known_error": "Its classing of a given order agreed with a second analysis for all 137 antiferromagnets in our tests, so it is as sure as the calculated order and structure."}, "notes": ["The values leave out spin–orbit coupling.", "The remaining notes are on the crystal's structure and ground state.", "The moments on plutonium are the spins alone, without the orbital moment, which opposes the spin and is usually as large or larger. The real moments on plutonium, and their order, may be quite different, or they may vanish. With five 5f electrons plutonium's real moment is about 1 μB at most, and with six it is zero, so a larger spin here doesn't mean a larger real moment.", "In our tests on five chlorides and bromides, the gap in r²SCAN with a U was up to 1.5 eV too narrow.", "With spin–orbit coupling a gap in r²SCAN+U is usually too narrow, so it needn't be nearer the real one than the gap without.", "r²SCAN+U can choose the wrong magnetic order, or give one to a crystal that really has none."], "caution": "The crystal's structure or ground state is in some doubt; see the notes after the results.", "structure": {"cell": {"a": 7.262, "c": 14.254}, "sites": [["Tl", "2b", 0, 0, 0], ["Mn", "2c", "1/3", "2/3", 0.25], ["Pu", "2d", "2/3", "1/3", 0.25], ["Br", "12i", 0.0186, 0.3771, 0.1384]], "relaxed_in": "r²SCAN+U (U = 1.7 eV on Mn and 1 eV on Pu)", "starting_structure": "a calculated one from the Alexandria database"}, "values": {"is_altermagnet": false, "largest_spin_moment_within_a_sphere_μB": 4.81}, "ground_state": {"method": "r²SCAN+U", "program": "dft", "energy_above_hull_meV_per_atom": 29, "magnetic_order": "antiferromagnetic"}, "notes_on_the_results": {"notes": ["In the calculated order, spins are opposed in all of the Mn–Pu pairs at 4.19 Å. The real crystal's pattern can be another.", "It isn't an altermagnet, since an inversion takes one spin's atoms to the other's, which makes the two spins' bands the same at every k-point. None of the orders that were searched is one.", "The remaining notes are on the crystal's structure and ground state.", "An order of the f orbitals strains the crystal by up to 0.2% and shifts atoms by up to 0.02 Å, which is averaged out in the structure that is given."]}}